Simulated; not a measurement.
{"formula": "ZrAuGe2", "space_group": "P4/nmm", "property": "electric field gradients and quadrupole couplings", "method": {"name": "r²SCAN", "program": "dft", "known_error": "These runs use's own PAW data, which differ from the ground state's."}, "notes": ["The gradients are for atoms at rest. Vzz is the tensor's principal value of largest size. A coupling is the size of eQVzz/h, for the isotope's tabulated quadrupole moment Q (Stone, IAEA, INDC(NDS)-0833, 2021). A site's number counts its element's sites in the structure's order.", "Spin–orbit coupling is left out, which can move the gradients at and beside Au. In our tests it moved some heavy elements' by next to nothing, and Bi's in Bi₂Se₃ by over half."], "caution": "Some of these results are doubtful; see the notes after them.", "structure": {"origin_choice": 2, "cell": {"a": 3.912, "c": 9.478}, "sites": [["Zr", "2c", 0.25, 0.25, 0.2716], ["Au", "2a", 0.75, 0.25, 0], ["Ge", "2b", 0.75, 0.25, 0.5], ["Ge", "2c", 0.25, 0.25, 0.7945]], "relaxed_in": "r²SCAN", "starting_structure": "a calculated one from the Alexandria database"}, "values": {"sites": {"Zr": {"Vzz_1e21_V_per_m2": 0.08, "asymmetry": 0.0, "isotope": "91Zr", "quadrupole_coupling_size_MHz": 0.326, "highest_NQR_line_MHz": 0.098}, "Au": {"Vzz_1e21_V_per_m2": 6.36, "asymmetry": 0.0, "Vzz_axis": "along c", "isotope": "197Au", "quadrupole_coupling_size_MHz": 84.1, "highest_NQR_line_MHz": 42.1}, "Ge1": {"Vzz_1e21_V_per_m2": -11.4, "asymmetry": 0.0, "isotope": "73Ge", "quadrupole_coupling_size_MHz": 54.2, "highest_NQR_line_MHz": 9.03}, "Ge2": {"Vzz_1e21_V_per_m2": 16.1, "asymmetry": 0.0, "isotope": "73Ge", "quadrupole_coupling_size_MHz": 76.5, "highest_NQR_line_MHz": 12.8}}}, "ground_state": {"method": "r²SCAN", "program": "dft", "energy_above_hull_meV_per_atom": 67, "magnetic_order": "none"}, "notes_on_the_results": {"notes": ["By Löwdin's projections in the DFT code, Au's d orbitals hold 9.64 electrons, and dxy + dx²−y² − (dxz + dyz)/2 − dz² is +0.04, with z along the axis of Vzz. These counts move charge from anions to cations, so they compare only between sites with like neighbours, and to about 0.03 electron. A positive imbalance makes Vzz more positive, but uneven p orbitals, which aren't counted, often outweigh it.", "The gradient at Au is less sure than the known error says. Those of linear gold(I) were 11 to 38% too small, and those of square-planar gold(III) up to 1.9 mm/s off, most of all where the measured one is near zero.", "At Zr, Ge1 and Ge2, a coarser mesh of k-points may change the gradient by up to a quarter, or by 0.04 × 10²¹ V/m² where it is small."]}, "run_times": {"this_property": ["r²SCAN single point with electric field gradients (8 atoms, 2,700 k-points): 56 s on 4 vCPUs (Intel Xeon).", "r²SCAN single point with electric field gradients on a coarser k-mesh as a check (8 atoms, 1,280 k-points): 69 s on 4 vCPUs (Intel Xeon).", "r²SCAN single point (8 atoms, 588 k-points): 19 s on 4 vCPUs (AMD EPYC).", "Together these used 9.6 vCPU-minutes."]}}